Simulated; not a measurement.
{"material": "FeCo₂Ga on 6H-SiC(0001)", "family": "contacts to silicon carbide", "design": {"semiconductor": "6H-SiC", "face": "(0001)", "contact": "FeCo2Ga"}, "name": "FeCo₂Ga on 6H-SiC(0001)", "semiconductor": "6H-SiC", "semiconductor_face": "(0001)", "contact": "FeCo2Ga", "contact_structure": "relaxed from COD 1524168", "contact_space_group": "Fm-3m", "spin": "parallel moments", "terminating_element": null, "segregated_element": null, "method": "Periodic cells of alternating semiconductor and contact, each with two interfaces and its own orientation of the contact, which takes the strain. The learned potential PET-MAD chose each cell's endings and arrangement. Our DFT code then relaxed all but the semiconductor's middle in r²SCAN (PAW, 480 eV). A barrier joins r²SCAN's Fermi level to the bulk's HSE06 band edges through the electrostatic potential in that middle, with spin–orbit coupling in the valence edge. It is the named face's, and the interface energy is the mean of that face's and the opposite one's. The interface energy is against the bulk semiconductor and the strained contact, whose strain energy is the learned potential's, at the chemical potentials given, which are in the middle of any range that is left free, and against the pure element for any added atoms. That with no reservoir has each cell at the potentials that favour it least, of those that the two crystals allow. A relaxation has settled once its forces are under 0.12 eV/Å and the next step promises under 0.03 eV, or once they are under 0.35 eV/Å and two steps have gained under 0.03 eV.", "check_against_measurements": {"summary": "This method failed its comparison with measurements on such contacts. Against 8 published barriers of cleanly laid or reacted contacts on bare 6H-SiC, it was 0.39 eV off (root mean square), and 0.18 eV too high on average. Seven more, on oxygen-covered 3C-SiC, were 0.71 eV too low. Over all 15, the difference between two contacts was 0.51 eV off, which is worse than the 0.41 eV of predicting none, and had the right sign in only 12 of 23 pairs that differ by 0.2 eV or more. Most compounds, and interface energies, are unchecked. The calculated gaps are 0.11 to 0.14 eV under the measured ones in Hara's thesis (Kyoto University). So these values are this method's, and aren't known to be a real contact's.", "properties": {}}, "notes": ["with one cell, the barrier is that of the arrangement found, and another search could give a different one", "on this polar face the barrier is rough, as the potential's slope in the semiconductor's middle is followed in a straight line to the face", "every interface is clean and at 0 K; the search lets the outer 3 to 4 Å of each crystal mix, which for a reactive metal can take up most or all of the contact, as that may be only 11 Å thick", "the search is short and can miss the lowest arrangement, and the barriers have no image lowering or band bending", "the k-mesh is shifted to leave out the zone's centre, so states at a band's very edge aren't sampled; a negative barrier means that the Fermi level lies in the band, and its size is rough", "VASP supplied the band edges' small steps from the k-mesh to the true extrema, and the spin–orbit shift", "the learned potential has no spin; in r²SCAN the moments were set parallel and no other order was tried, though the real crystal may be antiferromagnetic or nonmagnetic", "the search could add or remove outer atoms, so the element that meets the contact needn't be the one that usually ends this face"], "caution": "Some of these results are doubtful; see the notes after them.", "electron_barrier_eV": 0.93, "hole_barrier_eV": 1.98, "hse06_band_gap_eV": 2.91, "interface_energy_J_per_m2": 3.37, "interface_energy_with_no_reservoir_J_per_m2": 3.92, "values_are": "means over the cells", "cells_without_a_result": 0, "barrier_standard_error_eV": 0.27, "barrier_standard_error_is": "from the 0.27 eV by which such a contact's cells usually scatter", "chemical_potentials_against_the_elements_eV": {"Si": -0.36, "C": -0.36, "Fe": -0.36, "Co": -0.18, "Ga": -0.36}, "cells": [{"contact_face": "(111)", "contact_strains_percent": [1.5, 1.5], "area_angstrom2": 57.4, "formula": "C63Co35Fe16Ga16Si71", "electron_barrier_eV": 0.93, "hole_barrier_eV": 1.98, "interface_energy_J_per_m2": 3.37, "rough_electron_barrier_at_the_opposite_face_eV": 0.8, "k_mesh": [4, 4, 1], "largest_force_eV_per_angstrom": 1.143, "relaxation_settled": false, "thickest_mixed_layer_angstrom": 1.5, "contact_atoms": 67, "contact_atoms_over_3.6_angstrom_from_the_semiconductors": 35, "structure_from_the_learned_potential": {"lattice_angstrom": [[-1.538, 7.993, 0.0], [-6.153, -5.329, 0.0], [1.833, 2.64, 37.633]], "species": ["Co", "Co", "Co", "Co", "Ga", "Ga", "Ga", "Ga", "Co", "Co", "Si", "Fe", "Fe", "Co", "Co", "Co", "Co", "Fe", "Fe", "Co", "Si", "Si", "Si", "Si", "Si", "Si", "Si", "C", "C", "C", "C", "C", "C", "C", "Si", "Si", "Si", "Si", "Si", "Si", "Si", "C", "C", "C", "C", "C", "C", "C", "Si", "Si", "Si", "Si", "Si", "Si", "Si", "C", "C", "C", "C", "C", "C", "C", "Si", "Si", "Si", "Si", "Si", "Si", "Si", "C", "C", "C", "C", "C", "C", "C", "Si", "Si", "Si", "Si", "Si", "Si", "Si", "C", "C", "C", "C", "C", "C", "C", "Si", "Si", "Si", "Si", "Si", "Si", "Si", "C", "C", "C", "C", "C", "C", "C", "Si", "Si", "Si", "Si", "Si", "Si", "Si", "C", "C", "C", "C", "C", "C", "C", "Si", "Si", "Si", "Si", "Si", "Si", "Si", "C", "C", "C", "C", "C", "C", "C", "Si", "Si", "Si", "Si", "Si", "Si", "Si", "C", "C", "C", "C", "C", "C", "C", "Si", "Si", "Si", "Si", "Si", "Si", "Si", "Co", "Co", "Co", "Co", "Ga", "Ga", "Ga", "Ga", "Co", "Co", "Co", "Co", "Fe", "Fe", "Fe", "Fe", "Co", "Co", "Co", "Co", "Ga", "Ga", "Ga", "Ga", "Co", "Co", "Co", "Co", "Fe", "Fe", "Fe", "Fe", "Co", "Co", "Co", "Co", "Ga", "Ga", "Ga", "Ga", "Co", "Co", "Co", "Co", "Fe", "Fe", "Fe", "Fe"], "cartesian_positions_angstrom": [[-6.696, -0.408, -16.234], [-0.216, 0.868, -16.821], [-3.81, 2.515, -16.555], [-3.166, -1.916, -15.773], [-1.444, 2.624, -15.648], [-4.386, 0.456, -15.524], [-2.205, 6.479, -15.786], [-6.249, 3.944, -15.362], [-5.404, -1.68, -14.846], [-1.862, 0.248, -14.856], [-3.612, 4.192, -14.958], [-2.882, 1.962, -13.746], [-5.996, 0.347, -13.736], [-1.55, 4.123, -13.787], [-7.494, 2.329, -13.71], [-5.036, 2.643, -13.757], [-6.484, -3.402, -13.609], [-3.927, -2.905, -13.495], [-3.195, 6.056, -13.563], [-3.646, -0.488, -13.457], [-5.784, -1.621, -12.442], [-1.668, 0.531, -12.428], [-3.332, 3.797, -12.418], [-1.442, 6.018, -12.246], [-4.529, 1.071, -12.233], [-6.379, 3.567, -12.237], [-3.025, -1.817, -11.918], [-6.106, -1.752, -10.482], [-1.556, 0.831, -10.472], [-3.114, 3.584, -10.47], [-1.516, 6.196, -10.378], [-4.611, 0.922, -10.371], [-6.185, 3.533, -10.375], [-3.07, -1.779, -10.153], [-6.184, -3.542, -9.832], [-1.531, 4.414, -9.819], [-3.057, 1.79, -9.818], [-6.158, 1.772, -9.736], [-4.638, -0.859, -9.712], [-1.498, -0.884, -9.701], [-4.632, 4.401, -9.706], [-1.541, 4.428, -7.909], [-6.164, -3.544, -7.916], [-3.065, 1.78, -7.908], [-6.154, 1.775, -7.861], [-4.627, -0.875, -7.847], [-1.519, -0.884, -7.84], [-4.623, 4.419, -7.843], [-1.538, 2.664, -7.249], [-3.072, 0.009, -7.232], [-3.073, 5.318, -7.233], [-4.628, -2.665, -7.234], [-6.145, -5.313, -7.227], [-4.606, 2.648, -7.226], [-6.17, -0.002, -7.229], [-4.62, -2.664, -5.344], [-6.164, 0.0, -5.344], [-3.079, 0.002, -5.343], [-4.612, 2.654, -5.342], [0.004, 0.006, -5.342], [-1.539, 2.663, -5.351], [-3.076, 5.325, -5.344], [-6.155, -3.552, -4.716], [-1.541, 4.438, -4.716], [-4.621, -0.886, -4.72], [-6.154, 1.775, -4.715], [-1.537, -0.887, -4.721], [-3.074, 1.775, -4.715], [-4.617, 4.436, -4.721], [-6.153, -3.553, -2.831], [-1.538, 4.441, -2.831], [-4.615, -0.888, -2.831], [-6.153, 1.776, -2.831], [-1.538, -0.888, -2.831], [-3.077, 1.776, -2.831], [-4.615, 4.441, -2.831], [-1.538, 0.888, -2.204], [-3.077, 3.553, -2.204], [-6.153, -1.776, -2.204], [-1.538, 6.217, -2.204], [-3.077, -1.776, -2.204], [-4.615, 0.888, -2.204], [-6.153, 3.553, -2.204], [-1.538, 0.888, -0.317], [-3.077, 3.553, -0.317], [-6.153, -1.776, -0.317], [-1.538, 6.217, -0.317], [-3.077, -1.776, -0.317], [-4.615, 0.888, -0.317], [-6.153, 3.553, -0.317], [-4.615, -2.664, 0.314], [-6.153, 0.0, 0.314], [-3.077, 0.0, 0.314], [-4.615, 2.664, 0.314], [0.0, 0.0, 0.314], [-1.538, 2.664, 0.314], [-3.077, 5.329, 0.314], [-4.615, -2.664, 2.206], [-6.153, 0.0, 2.206], [-3.077, 0.0, 2.206], [-4.615, 2.664, 2.206], [0.0, 0.0, 2.206], [-1.538, 2.664, 2.206], [-3.077, 5.329, 2.206], [-1.538, 0.888, 2.831], [-3.077, 3.553, 2.831], [-6.153, -1.776, 2.831], [-1.538, 6.217, 2.831], [-3.077, -1.776, 2.831], [-4.615, 0.888, 2.831], [-6.153, 3.553, 2.831], [-1.543, 0.891, 4.728], [-3.08, 3.553, 4.722], [-6.16, -1.772, 4.717], [-1.535, 6.218, 4.725], [-3.077, -1.779, 4.718], [-4.609, 0.889, 4.718], [-6.154, 3.559, 4.725], [-6.157, -3.544, 5.346], [-1.546, 4.438, 5.35], [-4.616, -0.89, 5.335], [-6.144, 1.78, 5.338], [-1.541, -0.892, 5.341], [-3.078, 1.782, 5.356], [-4.615, 4.44, 5.356], [-4.613, -0.889, 7.222], [-6.139, 1.78, 7.224], [-1.542, -0.89, 7.23], [-6.154, -3.54, 7.239], [-1.549, 4.426, 7.251], [-3.076, 1.788, 7.261], [-4.616, 4.442, 7.262], [-7.682, 2.669, 7.805], [-6.156, -0.006, 7.828], [-3.086, 0.008, 7.85], [-3.076, 5.33, 7.88], [-4.612, -2.652, 7.878], [-1.536, 2.651, 7.91], [-4.615, 2.672, 7.904], [-7.674, 2.67, 9.666], [-6.164, -0.016, 9.696], [-3.095, 0.016, 9.736], [-3.104, 5.323, 9.779], [-4.621, -2.623, 9.778], [-4.62, 2.689, 9.817], [-1.544, 2.658, 9.836], [-1.529, -0.822, 10.257], [-6.203, 1.732, 10.312], [-6.074, -3.613, 10.4], [-4.629, -0.827, 10.436], [-1.514, 4.452, 10.382], [-3.115, 1.732, 10.484], [-4.661, 4.498, 10.511], [-2.742, 5.701, 11.828], [-4.933, 2.53, 11.927], [-1.391, 2.227, 11.938], [-4.872, 0.108, 12.508], [-5.574, -2.027, 12.719], [-1.538, -0.035, 12.794], [-2.975, 3.613, 12.839], [-6.876, 1.351, 12.927], [-5.433, -4.305, 12.966], [-4.898, 4.923, 12.815], [-1.009, 4.564, 13.867], [-3.315, 1.409, 13.508], [-3.094, 5.796, 14.084], [-3.622, -1.025, 14.017], [-1.024, 1.898, 14.421], [-5.04, 3.041, 14.254], [-4.749, -2.907, 14.82], [-5.578, 0.837, 15.007], [-1.822, -0.331, 15.312], [-2.764, 3.623, 15.184], [-7.153, 2.803, 15.438], [-4.233, 5.204, 16.178], [-6.514, -1.557, 16.009], [-3.363, 1.396, 15.807], [-1.782, 5.868, 16.147], [-5.011, 2.824, 16.75], [-1.142, 1.429, 16.914], [-4.15, -0.854, 16.262], [-2.636, 3.328, 17.374], [-5.808, 0.47, 17.395], [-1.893, -0.832, 17.618], [-4.974, -3.294, 17.158], [-7.278, 2.422, 17.863], [-4.318, 4.659, 18.564], [-6.651, -2.002, 18.404], [-3.384, 1.05, 18.112], [-1.938, 5.398, 18.614], [-5.147, 2.337, 19.086], [-1.276, 0.99, 19.382], [-4.192, -1.293, 18.578], [-2.809, 2.991, 19.687], [-5.93, 0.028, 19.693], [-2.058, -1.329, 19.986], [-5.061, -3.702, 19.454], [-3.543, 0.478, 20.507], [-6.753, -2.248, 20.66], [-4.344, 4.479, 20.927], [-7.332, 1.963, 20.34]]}, "structure_relaxed_in_r2scan": {"lattice_angstrom": [[-1.538, 7.993, 0.0], [-6.153, -5.329, 0.0], [1.737, 2.759, 37.884]], "species": ["Co", "Co", "Co", "Co", "Ga", "Ga", "Ga", "Ga", "Co", "Co", "Si", "Fe", "Fe", "Co", "Co", "Co", "Co", "Fe", "Fe", "Co", "Si", "Si", "Si", "Si", "Si", "Si", "Si", "C", "C", "C", "C", "C", "C", "C", "Si", "Si", "Si", "Si", "Si", "Si", "Si", "C", "C", "C", "C", "C", "C", "C", "Si", "Si", "Si", "Si", "Si", "Si", "Si", "C", "C", "C", "C", "C", "C", "C", "Si", "Si", "Si", "Si", "Si", "Si", "Si", "C", "C", "C", "C", "C", "C", "C", "Si", "Si", "Si", "Si", "Si", "Si", "Si", "C", "C", "C", "C", "C", "C", "C", "Si", "Si", "Si", "Si", "Si", "Si", "Si", "C", "C", "C", "C", "C", "C", "C", "Si", "Si", "Si", "Si", "Si", "Si", "Si", "C", "C", "C", "C", "C", "C", "C", "Si", "Si", "Si", "Si", "Si", "Si", "Si", "C", "C", "C", "C", "C", "C", "C", "Si", "Si", "Si", "Si", "Si", "Si", "Si", "C", "C", "C", "C", "C", "C", "C", "Si", "Si", "Si", "Si", "Si", "Si", "Si", "Co", "Co", "Co", "Co", "Ga", "Ga", "Ga", "Ga", "Co", "Co", "Co", "Co", "Fe", "Fe", "Fe", "Fe", "Co", "Co", "Co", "Co", "Ga", "Ga", "Ga", "Ga", "Co", "Co", "Co", "Co", "Fe", "Fe", "Fe", "Fe", "Co", "Co", "Co", "Co", "Ga", "Ga", "Ga", "Ga", "Co", "Co", "Co", "Co", "Fe", "Fe", "Fe", "Fe"], "cartesian_positions_angstrom": [[-6.677, -0.43, -16.36], [-0.175, 0.83, -16.791], [-3.771, 2.502, -16.534], [-3.102, -1.868, -15.875], [-1.406, 2.635, -15.733], [-4.389, 0.438, -15.583], [-2.133, 6.474, -15.801], [-6.123, 3.945, -15.472], [-5.377, -1.707, -14.899], [-1.855, 0.265, -14.906], [-3.576, 4.191, -14.971], [-2.832, 1.991, -13.775], [-6.036, 0.376, -13.788], [-1.55, 4.114, -13.748], [-7.485, 2.343, -13.722], [-5.0, 2.63, -13.757], [-6.463, -3.395, -13.64], [-3.885, -2.92, -13.524], [-3.181, 6.089, -13.606], [-3.66, -0.466, -13.474], [-5.759, -1.624, -12.45], [-1.651, 0.513, -12.436], [-3.362, 3.812, -12.406], [-1.452, 6.03, -12.235], [-4.56, 1.058, -12.231], [-6.345, 3.566, -12.242], [-3.024, -1.796, -11.938], [-6.102, -1.744, -10.487], [-1.551, 0.831, -10.48], [-3.121, 3.584, -10.469], [-1.514, 6.197, -10.371], [-4.617, 0.924, -10.37], [-6.181, 3.536, -10.376], [-3.068, -1.774, -10.166], [-6.178, -3.538, -9.841], [-1.534, 4.416, -9.822], [-3.058, 1.787, -9.824], [-6.157, 1.778, -9.735], [-4.634, -0.858, -9.718], [-1.5, -0.884, -9.706], [-4.632, 4.41, -9.71], [-1.538, 4.43, -7.909], [-6.162, -3.542, -7.921], [-3.061, 1.778, -7.91], [-6.153, 1.778, -7.857], [-4.625, -0.874, -7.85], [-1.519, -0.885, -7.843], [-4.626, 4.422, -7.845], [-1.535, 2.665, -7.252], [-3.07, 0.007, -7.233], [-3.074, 5.317, -7.237], [-4.628, -2.662, -7.235], [-6.146, -5.311, -7.232], [-4.603, 2.65, -7.23], [-6.166, -0.0, -7.23], [-4.622, -2.663, -5.342], [-6.162, 0.003, -5.342], [-3.075, 0.004, -5.342], [-4.61, 2.656, -5.342], [0.004, 0.005, -5.344], [-1.537, 2.664, -5.353], [-3.074, 5.323, -5.345], [-6.155, -3.553, -4.716], [-1.538, 4.438, -4.716], [-4.618, -0.884, -4.72], [-6.153, 1.778, -4.715], [-1.535, -0.89, -4.721], [-3.073, 1.777, -4.715], [-4.618, 4.437, -4.721], [-6.153, -3.553, -2.831], [-1.538, 4.441, -2.831], [-4.615, -0.888, -2.831], [-6.153, 1.776, -2.831], [-1.538, -0.888, -2.831], [-3.077, 1.776, -2.831], [-4.615, 4.441, -2.831], [-1.538, 0.888, -2.204], [-3.077, 3.553, -2.204], [-6.153, -1.776, -2.204], [-1.538, 6.217, -2.204], [-3.077, -1.776, -2.204], [-4.615, 0.888, -2.204], [-6.153, 3.553, -2.204], [-1.538, 0.888, -0.317], [-3.077, 3.553, -0.317], [-6.153, -1.776, -0.317], [-1.538, 6.217, -0.317], [-3.077, -1.776, -0.317], [-4.615, 0.888, -0.317], [-6.153, 3.553, -0.317], [-4.615, -2.664, 0.314], [-6.153, 0.0, 0.314], [-3.077, 0.0, 0.314], [-4.615, 2.664, 0.314], [0.0, 0.0, 0.314], [-1.538, 2.664, 0.314], [-3.077, 5.329, 0.314], [-4.615, -2.664, 2.206], [-6.153, 0.0, 2.206], [-3.077, 0.0, 2.206], [-4.615, 2.664, 2.206], [0.0, 0.0, 2.206], [-1.538, 2.664, 2.206], [-3.077, 5.329, 2.206], [-1.538, 0.888, 2.831], [-3.077, 3.553, 2.831], [-6.153, -1.776, 2.831], [-1.538, 6.217, 2.831], [-3.077, -1.776, 2.831], [-4.615, 0.888, 2.831], [-6.153, 3.553, 2.831], [-1.54, 0.885, 4.725], [-3.079, 3.548, 4.72], [-6.162, -1.777, 4.715], [-1.534, 6.216, 4.722], [-3.078, -1.782, 4.716], [-4.611, 0.882, 4.716], [-6.15, 3.553, 4.723], [-6.155, -3.55, 5.343], [-1.546, 4.435, 5.349], [-4.618, -0.896, 5.337], [-6.143, 1.774, 5.342], [-1.54, -0.898, 5.341], [-3.079, 1.776, 5.351], [-4.611, 4.438, 5.354], [-4.615, -0.9, 7.218], [-6.137, 1.771, 7.226], [-1.542, -0.898, 7.225], [-6.153, -3.553, 7.232], [-1.547, 4.417, 7.246], [-3.074, 1.778, 7.251], [-4.612, 4.434, 7.256], [-7.683, 2.658, 7.81], [-6.157, -0.018, 7.83], [-3.087, -0.003, 7.843], [-3.072, 5.322, 7.88], [-4.612, -2.666, 7.872], [-1.534, 2.641, 7.905], [-4.611, 2.665, 7.899], [-7.674, 2.656, 9.67], [-6.166, -0.033, 9.7], [-3.091, -0.007, 9.723], [-3.097, 5.313, 9.779], [-4.615, -2.643, 9.768], [-4.617, 2.68, 9.806], [-1.541, 2.64, 9.824], [-1.529, -0.834, 10.274], [-6.199, 1.721, 10.315], [-6.075, -3.627, 10.401], [-4.624, -0.854, 10.411], [-1.515, 4.428, 10.389], [-3.114, 1.71, 10.467], [-4.654, 4.492, 10.513], [-2.747, 5.674, 11.845], [-4.91, 2.518, 11.93], [-1.409, 2.21, 11.926], [-4.885, 0.13, 12.486], [-5.55, -2.042, 12.699], [-1.586, -0.072, 12.788], [-2.972, 3.592, 12.891], [-6.89, 1.377, 12.905], [-5.46, -4.3, 13.014], [-4.905, 4.928, 12.867], [-0.996, 4.562, 13.767], [-3.336, 1.383, 13.557], [-2.966, 5.757, 14.169], [-3.739, -1.007, 14.123], [-1.072, 1.926, 14.406], [-5.043, 3.022, 14.304], [-4.832, -2.981, 14.951], [-5.647, 0.794, 15.008], [-1.864, -0.317, 15.309], [-2.782, 3.572, 15.262], [-7.204, 2.727, 15.581], [-4.259, 5.227, 16.154], [-6.541, -1.519, 16.014], [-3.432, 1.358, 15.906], [-1.843, 5.777, 16.336], [-5.03, 2.903, 16.779], [-1.158, 1.508, 16.898], [-4.202, -0.92, 16.444], [-2.697, 3.317, 17.536], [-5.818, 0.566, 17.441], [-1.926, -0.765, 17.631], [-5.014, -3.309, 17.342], [-7.336, 2.392, 18.063], [-4.326, 4.801, 18.572], [-6.641, -1.856, 18.431], [-3.456, 1.007, 18.254], [-1.981, 5.399, 18.85], [-5.141, 2.469, 19.161], [-1.296, 1.112, 19.394], [-4.249, -1.288, 18.813], [-2.836, 3.001, 19.882], [-5.927, 0.181, 19.798], [-2.066, -1.187, 20.064], [-5.106, -3.67, 19.676], [-3.581, 0.578, 20.662], [-6.769, -2.129, 20.711], [-4.356, 4.585, 20.96], [-7.376, 2.031, 20.535]]}}], "notes_on_the_results": {"notes": ["the relaxation of cell 1 stopped before it had settled, so those values aren't a fully relaxed interface's", "the search could add or remove atoms at the chemical potentials given, as if from a reservoir, and the interface energy includes what that gained; had the two crystals been their only source, with pure elements left over, the same cells would give 3.92 J/m², or less if those elements reacted in turn"]}, "run_times": ["structure search with the learned potential PET-MAD (201 atoms): 1,065 s on 16 vCPUs (AMD EPYC).", "r²SCAN relaxation in our DFT code (201 atoms): 5,380 s on 16 vCPUs (Intel Xeon).", "r²SCAN single point in our DFT code (201 atoms): 24,519 s on 16 vCPUs (Intel Xeon)."]}